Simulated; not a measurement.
{"stack_from_the_bottom_up": "W(110) | 7 atomic planes of Ta(110) | W(110)", "subject": "The electrical resistance and the adhesion of a thin crystalline layer between two conductors, as at the floor of a via in a chip's wiring.", "series": ["Conductors on both sides of 7 atomic planes of Ta(110) (what changes is the conductor, and with it the match of the lattices)", "Films of Ta(110) between two crystals of W(110) (what changes is the film's thickness)"], "method": {"structure": "Plane-wave PAW r²SCAN in our DFT code, at 0 K, with a smooth cutoff centred on 450 eV and no spin–orbit coupling. The slab has 68 atoms and 29 Å², with vacuum beyond it and a dipole correction. Its crystals share one plane lattice, at which each bulk was relaxed along the normal. Each lead's outer planes keep that bulk's spacing, and the upper ones move as one block. The rest was relaxed with 26 k-points in the plane and 0.2 eV of Gaussian smearing, without spin.", "search": "The learned potentials PET-MAD-XS and PET-MAD proposed forms, in 360 relaxations and short anneals. Those varied each crystal's translation and twin, and the number of each lead's atoms at its face (by whole formula units), which come from or go to its bulk. 2 of 2 independent searches ended within 0.01 J/m² of PET-MAD's lowest. r²SCAN relaxed 1 form, and the lowest that kept both leads' crystals whole is given. The faces, their terminations and orientation, and the repeat were chosen, and not searched. The interfaces were kept sharp, so mixing and reaction weren't tried.", "resistance": "Landauer transmission at zero bias between two semi-infinite perfect crystals, from plane-wave PAW DFT in our DFT code, in r²SCAN, PBEsol, LAK (the meta-GGA of Lebeda, Aschebrock and Kümmel) and PBEsol+SOC (with spin–orbit coupling), all on one structure. The junction's potential comes from a slab of 108 atoms, with about 15 Å or more of each crystal, k-points that span 38 Å or more, a Gaussian smearing of 0.1 eV and no search for lower electronic states. Each crystal's potential comes from a bulk run of its own. The plane waves fade out smoothly around 330 eV in r²SCAN, 330 eV in PBEsol, 570 eV in LAK and 330 eV in PBEsol+SOC. The conductance per area, G, is averaged over the electrons' energies at 300 K, with the atoms at rest, and is summed over 164 inequivalent k-points in r²SCAN, on a fixed mesh of 18×18. With G₁ and G₂ the perfect crystals' ballistic conductances, the specific resistance is 1/G − (1/G₁ + 1/G₂)/2, a formula that takes the arriving electrons' directions to be randomised. 1 fΩ m² is 10⁻¹⁵ Ω m².", "adhesion": "The work of adhesion parts two materials. A bare lead is left with a perfect, pure face, for which any atoms come from or go to its bulk, and a film stays on its other side. The stack has the same layers from both ends, so only its upper side was parted. Each half keeps the stack's plane lattice, and was shaken and relaxed by r²SCAN, with no search for reconstructions. The energies are single points with 54 k-points and 0.15 eV of smearing, extrapolated to none, each with a search for lower electronic states, which tries other magnetic orders in r²SCAN only. PBEsol and RPBE use r²SCAN's structures, scaled evenly to their own mean volume of the two leads."}, "checks_and_errors": {"resistance": "This method missed its lab check. On sharp joins of 27 pairs of elemental metals, the main method differed from the resistances measured in cold, mostly sputtered multilayers by a factor of 1.8 on average, with 16 too high, and several off by over threefold. A magnet counted by a quarter of the sum of its two spins' resistances. Without the 4 pairs that mix most in those samples the mean factor was 1.6. Where two pairs' measurements differ by over 75%, it ordered them rightly 83% of the time. Through a layer of h-BN it was many orders of magnitude under the one measurement, whose transferred sheet may not have been in clean contact. We found no usable measurement for a conducting liner, a residue or a compound's join. As a second code, SIESTA with TBtrans repeated 88 of our smaller junctions in PBEsol, on the same structures and by the same formula. Of those, 53 had a liner or residue, and 81 were drawn at random. It gave no result on 2 more. It hadn't finished 2 more. Our DFT code's whole resistance differed from SIESTA's by a median 1.9%, and by at most 17%.", "adhesion": "Works of adhesion missed our lab check, on 12 similar pairs, nearly all with Cu. Clean cells at 0 K differed from the measurements, most of which were made hot, by 99% of their size on average (10 too high).", "our_tests_of_these_stacks": "In 12 stacks, longer leads with refined k-points moved the resistance by under 4%, but by 9% through graphene. In eight, denser k-points moved the work by under 1%. Relaxing 4 Å more of each lead moved the work by up to 3%, and the resistance by up to 4% in six joins and by 5, 9 and 21% through three crystalline films. In 11 such stacks drawn at random, a search of twice the effort from another seed found a form over 0.01 J/m² lower once, by 0.08 J/m². The match matters more: Mo(001) | TiN(001) | Mo(001) had about three times the resistance and twice the adhesion with Mo[100] along TiN[110], atom for atom, as with their cube axes aligned, at 8:9 cells.", "limits": "The film has no vacancies or grain boundaries, and its atoms are at rest, so it lacks a real film's own resistivity, and its resistance needn't rise with its thickness. A real liner is often amorphous, off its formula or oxidised. A small repeat has no widely spaced misfit dislocations, and fixes the crystals' orientation and strain."}, "layers_in_r²SCAN": {"lower W": {"crystal": "bcc", "surface_cells": 4, "principal_strains_in_the_plane_percent": [1.4, 1.4], "strain_along_the_normal_percent": -1.2}, "Ta": {"crystal": "bcc", "surface_cells": 4, "principal_strains_in_the_plane_percent": [-2.7, -2.7], "height_from_its_lowest_atom_to_its_highest_A": 14.45, "mean_and_largest_distance_of_an_atom_from_its_crystal's_site_A": [0.0, 0.0], "least_angle_between_its_closest_rows_and_those_of_the_crystal_below_deg": 0}, "upper W": {"crystal": "bcc", "surface_cells": 4, "principal_strains_in_the_plane_percent": [1.4, 1.4], "strain_along_the_normal_percent": -1.2, "least_angle_between_its_closest_rows_and_those_of_the_crystal_below_deg": 0}, "atoms_added_to_the_lower_and_the_upper_lead's_perfect_face": [0, 0]}, "resistance": {"by_method": {"r²SCAN": {"specific_resistance_fOhm_m2": 1.2, "conductance_per_fOhm_m2": 0.407, "perfect_crystal's_ballistic_conductance_per_fOhm_m2": 0.798, "percent_of_channels_reflected": 49.0, "change_in_the_resistance_on_every_other_k_point_percent": 4.3}, "PBEsol": {"specific_resistance_fOhm_m2": 1.14, "conductance_per_fOhm_m2": 0.4389, "perfect_crystal's_ballistic_conductance_per_fOhm_m2": 0.877, "percent_of_channels_reflected": 49.9, "change_in_the_resistance_on_every_other_k_point_percent": -3.1}, "LAK": {"specific_resistance_fOhm_m2": 1.48, "conductance_per_fOhm_m2": 0.3388, "perfect_crystal's_ballistic_conductance_per_fOhm_m2": 0.679, "percent_of_channels_reflected": 50.1, "program's_estimate_of_the_k_sum's_error_in_the_conductance_percent": 0.5}, "PBEsol+SOC": {"specific_resistance_fOhm_m2": 1.43, "conductance_per_fOhm_m2": 0.3515, "perfect_crystal's_ballistic_conductance_per_fOhm_m2": 0.705, "percent_of_channels_reflected": 50.2, "change_in_the_resistance_on_every_other_k_point_percent": 3.1}}, "range_across_methods_as_percent_of_their_mean": 26.1, "what_it_adds_to_a_via_of_10_by_10_nm_in_r²SCAN_ohm": 12.0}, "adhesion": {"Ta | upper W": {"work_of_adhesion_J_m2": {"r²SCAN": 6.46, "PBEsol": 6.56, "RPBE": 5.67}, "work_functions_of_the_parted_faces_in_r²SCAN_eV": {"lower half": 4.94, "upper half": 4.75}}}, "with_copper_for_comparison": {"Cu(111) | 7 atomic planes of Ta(110) | Cu(111)": {"specific_resistance_fOhm_m2": {"r²SCAN": 1.42, "PBEsol": 1.27, "LAK": 1.7}, "work_of_adhesion_J_m2": {"r²SCAN": 3.49, "PBEsol": 3.61, "RPBE": 2.77}}}, "bonds_and_charges_in_r²SCAN": {"lower W | Ta": {"spacing_of_the_two_first_layers_A": 2.28, "their_ranges_of_heights_A": [0.0, 0.0], "pairs_of_the_two_materials": {"W-Ta": {"shortest_A": 2.79, "within_3.48_A": {"per_nm2": 54.8, "mean_A": 3.0}}}, "atoms_at_the_interface": {"lower W": {"W": {"atoms": 4, "mean_bader_charge_e": -0.23}}, "Ta": {"Ta": {"atoms": 4, "mean_bader_charge_e": 0.24}}}}, "Ta | upper W": {"spacing_of_the_two_first_layers_A": 2.28, "their_ranges_of_heights_A": [0.0, 0.0], "pairs_of_the_two_materials": {"Ta-W": {"shortest_A": 2.79, "within_3.48_A": {"per_nm2": 54.8, "mean_A": 3.0}}}, "atoms_at_the_interface": {"Ta": {"Ta": {"atoms": 4, "mean_bader_charge_e": 0.24}}, "upper W": {"W": {"atoms": 4, "mean_bader_charge_e": -0.23}}}}, "the leads' deeper relaxed planes": {"lower W": {"W": {"atoms": 8, "mean_bader_charge_e": 0.0}}, "upper W": {"W": {"atoms": 8, "mean_bader_charge_e": 0.0}}}, "net_bader_charge_e_per_nm2": {"lower W": -3.1, "Ta": 6.3, "upper W": -3.1}}, "structure": {"about": "The relaxed slab. Its first 8 atoms and its next 8 are perfect crystal, which the lower and the upper lead continue.", "cell_A": [[5.5673, 0.0, 0.0], [-1.8558, 5.2489, 0.0], [0.0, 0.0, 50.0]], "atoms_A": [["W", 0.0, 0.0, 8.715], ["W", -0.928, 2.624, 8.715], ["W", 2.784, 0.0, 8.715], ["W", 1.856, 2.624, 8.715], ["W", 0.928, 1.312, 6.5], ["W", 0.0, 3.937, 6.5], ["W", 3.712, 1.312, 6.5], ["W", 2.784, 3.937, 6.5], ["W", -0.928, 2.624, 40.97], ["W", 0.0, 0.0, 40.97], ["W", 1.856, 2.624, 40.97], ["W", 2.784, 0.0, 40.97], ["W", 3.712, 1.312, 43.185], ["W", 2.784, 3.937, 43.185], ["W", 0.928, 1.312, 43.185], ["W", 0.0, 3.937, 43.185], ["W", 0.928, 1.312, 15.338], ["W", 0.0, 3.937, 15.338], ["W", 3.711, 1.312, 15.338], ["W", 2.784, 3.937, 15.338], ["W", 1.856, 2.625, 13.141], ["W", 2.784, 0.0, 13.141], ["W", -0.928, 2.625, 13.141], ["W", 0.0, 0.0, 13.141], ["W", 2.783, 3.937, 10.934], ["W", 3.711, 1.312, 10.934], ["W", 0.0, 3.937, 10.934], ["W", 0.928, 1.312, 10.934], ["Ta", 2.783, 0.0, 17.619], ["Ta", 1.856, 2.625, 17.618], ["Ta", 0.0, 0.0, 17.619], ["Ta", -0.928, 2.625, 17.618], ["Ta", 0.0, 3.937, 20.026], ["Ta", 0.928, 1.312, 20.026], ["Ta", 2.784, 3.937, 20.026], ["Ta", 3.711, 1.312, 20.026], ["Ta", -0.928, 2.624, 22.434], ["Ta", 0.0, 0.0, 22.434], ["Ta", 1.856, 2.624, 22.434], ["Ta", 2.784, 0.0, 22.434], ["Ta", 3.712, 1.312, 24.843], ["Ta", 2.784, 3.937, 24.843], ["Ta", 0.928, 1.312, 24.843], ["Ta", 0.0, 3.937, 24.843], ["Ta", 2.784, 0.0, 27.251], ["Ta", 1.856, 2.624, 27.251], ["Ta", 0.0, 0.0, 27.251], ["Ta", -0.928, 2.624, 27.251], ["Ta", 0.0, 3.937, 29.659], ["Ta", 0.928, 1.312, 29.659], ["Ta", 2.784, 3.937, 29.659], ["Ta", 3.712, 1.312, 29.659], ["Ta", -0.928, 2.624, 32.066], ["Ta", 0.0, 0.0, 32.066], ["Ta", 1.856, 2.624, 32.066], ["Ta", 2.784, 0.0, 32.066], ["W", 3.712, 1.312, 34.346], ["W", 2.784, 3.937, 34.346], ["W", 0.928, 1.312, 34.346], ["W", 0.0, 3.937, 34.346], ["W", 2.784, 0.0, 36.543], ["W", 1.856, 2.624, 36.543], ["W", 0.0, 0.0, 36.544], ["W", -0.928, 2.624, 36.543], ["W", 0.0, 3.937, 38.751], ["W", 0.928, 1.312, 38.751], ["W", 2.784, 3.937, 38.751], ["W", 3.712, 1.312, 38.751]]}, "run_times": ["r²SCAN relaxation of a bulk crystal, in our DFT code, 2 runs (1 atoms): 5 s each on 8 vCPUs (AMD EPYC).", "r²SCAN relaxation of the bulk crystals on their common plane lattice, in our DFT code (1 atoms): 41 s on 16 vCPUs (Intel Xeon Platinum 8488C).", "search for the stack's forms with the learned potentials PET-MAD-XS and PET-MAD, 2 runs (68 atoms): 200 to 224 s each on 16 vCPUs (AMD EPYC).", "r²SCAN relaxation of the stack, in our DFT code (68 atoms): 732 s on 16 vCPUs (AMD EPYC).", "r²SCAN single point, in our DFT code, 3 runs (20 to 68 atoms): 683 to 5,663 s each on 16 vCPUs (Intel Xeon, Intel Xeon Platinum 8259CL).", "r²SCAN relaxation of one of the parted halves, in our DFT code, 2 runs (20 to 48 atoms): 42 to 413 s each on 16 vCPUs (AMD EPYC, Intel Xeon Platinum 8259CL).", "PBEsol relaxation of a bulk crystal, in our DFT code (1 atoms): 4 s on 8 vCPUs (AMD EPYC).", "PBEsol single point, in our DFT code, 3 runs (20 to 68 atoms): 173 to 733 s each on 16 vCPUs (AMD EPYC, Intel Xeon).", "RPBE relaxation of a bulk crystal, in our DFT code (1 atoms): 5 s on 8 vCPUs (AMD EPYC).", "RPBE single point, in our DFT code, 3 runs (20 to 68 atoms): 342 to 950 s each on 16 vCPUs (Intel Xeon).", "r²SCAN transmission in our DFT code (108 atoms): 48 s on one H100.", "PBEsol transmission in our DFT code (108 atoms): 48 s on one H100.", "LAK transmission in our DFT code, 2 runs (108 atoms): 91 to 459 s each on one H100.", "PBEsol+SOC transmission in our DFT code (108 atoms): 218 s on one H100."]}